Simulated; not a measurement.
{"formula": "C12H8CoN10", "space_group": "C2/m", "property": "phonon spectrum", "method": {"name": "harmonic phonons by finite displacements in r²SCAN+rVV10", "program": "Our DFT code for the forces and phonopy 4.13 for the interpolation, with our own scripts for the force constants and sums", "known_error": "In our tests of r²SCAN, 11 of 136 crystals with a measured structure had an imaginary mode, and in 7 crystals whose lowest mode was at 20i to 73i cm⁻¹, VASP's lay within 9 cm⁻¹ of it."}, "notes": ["The force constants are from frozen waves at 6 distinct wavevectors, on a superlattice that is at least 12 Å across.", "The LO–TO splitting is from Born charges and ε∞ found by perturbation theory in our DFT code with PBEsol+U, on the crystal as relaxed in PBEsol+U, with a U of 3.32 eV on Co, so the longitudinal modes and the highest frequency are less sure than the rest.", "The zone's boundary is listed only where a wave doubles the cell.", "The dispersion's lines are in the reciprocal axes of the conventional cell, and run from Γ up to the wave that doubles the primitive cell. A point with * is interpolated, which is least sure for the lowest branches, and can make a real mode imaginary. At ζ = 0 the longitudinal modes have their shift for that direction. Only the lowest and the highest modes are listed, and … stands for the rest.", "A negative frequency is an imaginary one.", "Wavevectors q are in the reciprocal axes of the conventional cell.", "The remaining notes are on the crystal's structure and ground state.", "Without a U, the gap in r²SCAN+rVV10 of a compound with moments on an open d shell can be several times too narrow.", "r²SCAN+rVV10 can choose the wrong magnetic order, or give one to a crystal that really has none."], "caution": "Some of these results are doubtful; see the notes after them.", "values": {"has_imaginary_modes": true, "most_imaginary_frequency_cm-1": -158, "most_imaginary_at": "Γ", "highest_frequency_cm-1": 3252, "optical_frequencies_at_gamma_cm-1": [-158, 36, 52, 55, 67, 73, 97, 99, 100, 109, 133, 173, 194, 201, 203, 206, 208, 221, 231, 244, 257, 261, 287, 302, 331, 363, 391, 394, 444, 490, 494, 502, 512, 519, 522, 528, 656, 659, 669, 675, 693, 699, 754, 758, 798, 803, 939, 949, 968, 974, 1011, 1016, 1018, 1018, 1043, 1044, 1074, 1076, 1099, 1099, 1112, 1116, 1168, 1172, 1239, 1239, 1316, 1322, 1374, 1376, 1434, 1435, 1482, 1483, 1589, 1589, 1605, 1607, 2231, 2266, 2296, 2305, 3147, 3147, 3163, 3163, 3209, 3209, 3244, 3252], "frequencies_at_zone_boundary_cm-1": {"q = (1, 0, 0)": [-158, -11, 13, 15, 57, 58, 65, 79, 81, 88, 90, 91, 106, 138, 170, 191, 193, 206, 208, 209, 211, 233, 249, 260, 260, 288, 305, 330, 364, 391, 395, 441, 493, 496, 499, 514, 519, 523, 528, 656, 658, 670, 675, 694, 698, 754, 759, 794, 807, 940, 948, 968, 976, 1015, 1015, 1017, 1017, 1042, 1045, 1075, 1075, 1100, 1100, 1113, 1116, 1169, 1170, 1236, 1242, 1316, 1323, 1374, 1376, 1435, 1435, 1483, 1484, 1589, 1589, 1606, 1607, 2231, 2266, 2296, 2308, 3147, 3147, 3163, 3163, 3209, 3209, 3244, 3252], "q = (1, 0, 1/2)": [-148, -14, 26, 31, 44, 64, 64, 77, 86, 90, 95, 95, 118, 141, 166, 183, 200, 200, 206, 216, 220, 236, 236, 260, 261, 285, 303, 332, 363, 397, 401, 440, 489, 494, 505, 514, 519, 523, 528, 650, 651, 669, 674, 695, 696, 755, 761, 795, 802, 940, 948, 970, 972, 1012, 1014, 1017, 1021, 1041, 1043, 1082, 1083, 1098, 1102, 1114, 1119, 1167, 1169, 1237, 1242, 1318, 1320, 1375, 1375, 1431, 1433, 1481, 1486, 1589, 1591, 1607, 1609, 2238, 2256, 2300, 2301, 3147, 3147, 3163, 3164, 3209, 3209, 3244, 3252], "q = (0, 0, 1/2)": [-148, 22, 32, 48, 51, 56, 66, 77, 84, 94, 94, 102, 116, 144, 166, 185, 189, 200, 208, 213, 215, 234, 240, 259, 262, 286, 302, 332, 364, 398, 400, 445, 491, 493, 500, 513, 520, 522, 528, 650, 651, 669, 675, 694, 698, 757, 759, 794, 803, 940, 948, 970, 973, 1011, 1014, 1018, 1021, 1041, 1042, 1081, 1084, 1098, 1102, 1115, 1118, 1166, 1171, 1239, 1240, 1318, 1320, 1375, 1375, 1432, 1432, 1481, 1486, 1589, 1590, 1605, 1612, 2238, 2256, 2301, 2302, 3147, 3148, 3163, 3164, 3209, 3209, 3244, 3252], "q = (1/2, 1/2, 0)": [-91, 25, 27, 40, 47, 59, 74, 83, 94, 96, 99, 107, 139, 177, 182, 184, 188, 201, 217, 221, 227, 230, 235, 238, 273, 286, 292, 329, 368, 391, 396, 442, 494, 500, 501, 512, 519, 522, 530, 656, 658, 660, 672, 693, 698, 754, 760, 797, 806, 940, 949, 951, 965, 1013, 1016, 1016, 1018, 1043, 1044, 1075, 1075, 1099, 1100, 1112, 1116, 1168, 1170, 1237, 1241, 1315, 1322, 1379, 1392, 1435, 1435, 1483, 1483, 1589, 1589, 1605, 1607, 2246, 2291, 2304, 2307, 3147, 3147, 3163, 3163, 3209, 3209, 3244, 3252], "q = (1/2, 1/2, 1/2)": [-67, 26, 45, 56, 58, 72, 72, 79, 87, 95, 107, 113, 138, 177, 182, 183, 186, 199, 212, 217, 229, 233, 239, 240, 267, 281, 292, 330, 367, 398, 401, 442, 492, 499, 501, 514, 520, 522, 528, 650, 651, 659, 672, 695, 696, 756, 761, 795, 803, 940, 945, 957, 961, 1012, 1012, 1019, 1020, 1041, 1043, 1082, 1082, 1098, 1102, 1114, 1118, 1167, 1168, 1238, 1240, 1318, 1318, 1380, 1387, 1432, 1432, 1481, 1486, 1589, 1590, 1606, 1609, 2258, 2273, 2298, 2298, 3147, 3147, 3163, 3163, 3209, 3209, 3244, 3252]}, "dispersion_cm-1": {"(ζ, 0, 0)": {"ζ = 0": [-158, 0, 0, 0, 36, 52, 55, 71, 73, 97, 99, 100, 109, 133, 173, 194, 202, "…", 3163, 3209, 3209, 3244, 3252], "ζ = 1/2*": [-158, -10, 24, 25, 34, 54, 67, 75, 77, 83, 92, 102, 105, 138, 171, "…", 3163, 3209, 3209, 3244, 3252], "ζ = 1": [-158, -11, 13, 15, 57, 58, 65, 79, 81, 88, 90, 91, 106, 138, 170, "…", 3163, 3209, 3209, 3244, 3252]}, "(0, ζ, 0)": {"ζ = 0": [-158, 0, 0, 0, 40, 52, 55, 67, 73, 97, 100, 101, 109, 133, 173, 197, 201, "…", 3163, 3209, 3209, 3244, 3252], "ζ = 1/2*": [-91, 8, 31, 46, 48, 60, 62, 91, 94, 96, 101, 107, 136, 178, 181, "…", 3147, 3163, 3163, 3209, 3209, 3244, 3252], "ζ = 1": [-158, -11, 13, 15, 57, 58, 65, 79, 81, 88, 90, 91, 106, 138, 170, "…", 3163, 3209, 3209, 3244, 3252]}, "(0, 0, ζ)": {"ζ = 0": [-158, 0, 0, 0, 36, 52, 55, 71, 73, 99, 100, 101, 109, 133, 173, 194, 203, "…", 3167, 3209, 3209, 3244, 3252], "ζ = 1/4*": [-153, 7, 28, 32, 56, 58, 64, 66, 82, 91, 93, 103, 112, 138, 170, "…", 3166, 3209, 3209, 3244, 3252], "ζ = 1/2": [-148, 22, 32, 48, 51, 56, 66, 77, 84, 94, 94, 102, 116, 144, 166, "…", 3164, 3209, 3209, 3244, 3252]}}, "density_of_states": {"bin_width_cm-1": 200, "percent_of_modes": [17, 14, 9, 10, 5, 15, 6, 6, 2, 0, 0, 4, 0, 0, 0, 4, 4], "percent_imaginary": 1.2}, "mean_frequency_cm-1": null, "zero_point_energy_meV_per_atom": null, "vibrational_entropy_J_per_K_mol_atoms": null, "isochoric_heat_capacity_J_per_K_mol_atoms": null}, "structure": {"cell": {"a": 16.27, "b": 7.301, "c": 6.175, "beta": 106.2}, "sites": [["Co", "2a", 0, 0, 0], ["C", "4i", 0.1244, 0, 0.7566], ["C", "4i", 0.2054, 0, 0.7232], ["C", "4i", 0.2576, 0, 0.1212], ["C", "4i", 0.2747, 0, 0.9126], ["C", "8j", 0.0546, 0.3459, 0.3106], ["N", "4i", 0.1131, 0, 0.9631], ["N", "4i", 0.179, 0, 0.146], ["N", "4i", 0.4162, 0, 0.5935], ["N", "8j", 0.0332, 0.201, 0.2366], ["H", "4i", 0.0671, 0, 0.6174], ["H", "4i", 0.2106, 0, 0.5519], ["H", "4i", 0.3087, 0, 0.2777], ["H", "4i", 0.34, 0, 0.9028]], "relaxed_in": "r²SCAN+rVV10", "starting_structure": "a measured one from the Crystallography Open Database"}, "ground_state": {"method": "r²SCAN+rVV10", "program": "our DFT code", "energy_above_hull_meV_per_atom": 331, "magnetic_order": "ferromagnetic"}, "notes_on_the_results": {"notes": ["There are imaginary modes at 6 of the 6 wavevectors that were calculated. The lowest calculated mode is 158i cm⁻¹ at Γ. It has 76% of its kinetic energy on N and 24% on C. N moves furthest. So the crystal would distort at 0 K, unless zero-point motion prevents it. Heat can make such a structure stable, which harmonic phonons can't show.", "The optical frequencies at Γ are without the shift of the longitudinal modes, which takes none above the highest.", "The sums over the modes don't count as values, since they need every mode to be real. With every imaginary mode, which is 1.2% of all, taken as a real one of the same size, the sums over the zone give a mean frequency of 972 cm⁻¹, a zero-point energy of 180.8 meV per atom, and at 298 K an entropy of 13.1 and a heat capacity of 11.1 J/(K·mol of atoms). The lowest gap in the spectrum runs from 305 to 329 cm⁻¹.", "The forces are those of its calculated ferromagnetic order at 0 K.", "The remaining notes are on the crystal's structure and ground state.", "Its volume ends 7% smaller than in the measured structure from which it began. The calculation leaves out thermal and zero-point expansion.", "An atom of Co has a shortest bond of 1.92 Å, against 2.11 in the starting structure. So it may have ended in a lower spin state than the real crystal's, and then the structure, moments and gap aren't the real one's."]}, "run_times": {"this_property": ["Our DFT code, r²SCAN+rVV10 single point, 247 runs (spin-polarised): from 22 s (31 atoms, 72 k-points) to 2.1 min (62 atoms, 36 k-points) on 16 vCPUs, summing to 3.9 h.", "Our DFT code, PBEsol+U single point, 2 runs (31 atoms, 30 k-points, spin-polarised): 21 to 34 s each on 4 vCPUs (AMD EPYC).", "Our DFT code, PBEsol+U search for the lowest filling of the orbitals (31 atoms, 9 k-points, spin-polarised, light settings): 20 s on 4 vCPUs (AMD EPYC).", "Our DFT code, PBEsol+U relaxation, 3 runs (31 atoms, spin-polarised): from 9 s (24 k-points, 2 steps) to 34 s (30 k-points, 12 steps) on 16 vCPUs (AMD EPYC), summing to 64 s.", "Our DFT code, PBEsol+U single point with band energies, 3 runs (31 atoms, 120 k-points, spin-polarised): from 15 s (bands at 15 k-points) to 29 s (bands at 80 k-points) on 16 vCPUs (AMD EPYC), summing to 62 s.", "Our DFT code, PBEsol+U DFPT permittivity and Born charges with their ground state (31 atoms, 48 k-points, further k-points of its own for the field's response, spin-polarised): 65 s on 16 vCPUs (AMD EPYC).", "phonopy, phonon spectrum and thermal properties from given force constants (31 atoms): 18 s on 4 vCPUs (AMD EPYC).", "phonopy, phonon density of states from given force constants (31 atoms): 7 s on 4 vCPUs (AMD EPYC).", "phonopy, phonon dispersion from given force constants (31 atoms): 3 s on 4 vCPUs (AMD EPYC).", "Together these used 63 vCPU-hours."]}}